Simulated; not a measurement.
{"formula": "DyPtAs", "space_group": "P6_3/mmc", "property": "shifts of the vibrations at Γ with pressure", "method": {"name": "harmonic modes at Γ, from force constants by perturbation theory in r²SCAN, in cells with 2% less and more volume, with the shape and atoms relaxed", "program": "Our DFT code, with our own scripts for the modes and their slopes", "known_error": "In our only test on a metal, Sb, the slope was nearly twice the measured one, while in 14 insulators without moments, half of 62 measured slopes, all under 10 cm⁻¹ per GPa, were met within 0.4."}, "notes": ["A Grüneisen parameter is −d ln ν/d ln V, and a slope is that times the frequency over the bulk modulus, both at zero pressure and 0 K.", "Under 50 cm⁻¹ neither a Grüneisen parameter nor a slope counts as a value, since a small error in the forces can change them much.", "In our tests, two codes' Grüneisen parameters differed by up to 0.15 for lines above 170 cm⁻¹, and mostly by up to 0.4 for those from 90 to 150, and none under 90 was compared. For a line near 90 cm⁻¹ that pressure softens fast, they were −5.9 and −4.4.", "In our tests on 20 non-magnetic metals in r²SCAN, 1.5 times the k-points along each axis changed the highest line's Grüneisen parameter by 3% or less in 18, and by 10 and 14% in the other two.", "The k-points can move a metal's low modes far: in our tests a denser mesh raised one by half in one metal, and made a large imaginary one real in another.", "Our tests of these vibrations against measurement had no crystal with a partly filled 4f shell in the core.", "The values leave out spin–orbit coupling.", "The remaining notes are on the crystal's structure and ground state.", "Dy is calculated as trivalent, with its 4f electrons held in the core, so their moment and levels are left out. Its PAW file is pslibrary's, regenerated with an added f projector that was set by agreement with VASP.", "The ground state's values with spin–orbit coupling are our DFT code's without it, plus the changes that VASP finds in r²SCAN, since our DFT code can't add it with our PAW files that hold 4f electrons in the core."], "caution": "Some of these results are doubtful; see the notes after them.", "structure": {"cell": {"a": 4.265, "c": 15.238}, "sites": [["Dy", "2a", 0, 0, 0], ["Dy", "2b", 0, 0, 0.25], ["Pt", "4f", "1/3", "2/3", 0.1354], ["As", "4f", "1/3", "2/3", 0.6165]], "relaxed_in": "r²SCAN", "starting_structure": "a calculated one from the Materials Project"}, "values": {"highest_mode_slope_cm-1_per_GPa": 3.2, "highest_mode_gruneisen_parameter": 1.69, "least_gruneisen_parameter_of_modes_from_50_cm-1": 1.3, "modes": [{"frequency_cm-1": 40, "symmetry": "E2g", "allowed_in": "Raman", "gruneisen_parameter": null, "slope_cm-1_per_GPa": null, "kinetic_energy_and_motion": "Pt 53%, Dy 32%, As 15%"}, {"frequency_cm-1": 44, "symmetry": "E2u", "allowed_in": "neither Raman nor infrared", "gruneisen_parameter": null, "slope_cm-1_per_GPa": null, "kinetic_energy_and_motion": "Pt 45%, Dy 37%, As 17%"}, {"frequency_cm-1": 56, "symmetry": "B2u", "allowed_in": "neither Raman nor infrared", "gruneisen_parameter": 2.3, "slope_cm-1_per_GPa": 1.1, "kinetic_energy_and_motion": "Pt 89%"}, {"frequency_cm-1": 67, "symmetry": "E1g", "allowed_in": "Raman", "gruneisen_parameter": 3.0, "slope_cm-1_per_GPa": 1.7, "kinetic_energy_and_motion": "Pt 81%, As 19%"}, {"frequency_cm-1": 67, "symmetry": "B1g", "allowed_in": "neither Raman nor infrared", "gruneisen_parameter": 1.6, "slope_cm-1_per_GPa": 0.9, "kinetic_energy_and_motion": "Pt 82%"}, {"frequency_cm-1": 71, "symmetry": "A1g", "allowed_in": "Raman", "gruneisen_parameter": 1.6, "slope_cm-1_per_GPa": 1.0, "kinetic_energy_and_motion": "Pt 97%"}, {"frequency_cm-1": 78, "symmetry": "E1u", "allowed_in": "infrared", "gruneisen_parameter": 2.9, "slope_cm-1_per_GPa": 1.9, "kinetic_energy_and_motion": "Dy 97%"}, {"frequency_cm-1": 84, "symmetry": "E2u", "allowed_in": "neither Raman nor infrared", "gruneisen_parameter": 3.1, "slope_cm-1_per_GPa": 2.2, "kinetic_energy_and_motion": "Dy 61%, Pt 35%"}, {"frequency_cm-1": 88, "symmetry": "A2u", "allowed_in": "infrared", "gruneisen_parameter": 2.8, "slope_cm-1_per_GPa": 2.1, "kinetic_energy_and_motion": "Pt 54%, Dy 37%"}, {"frequency_cm-1": 94, "symmetry": "E2g", "allowed_in": "Raman", "gruneisen_parameter": 3.4, "slope_cm-1_per_GPa": 2.7, "kinetic_energy_and_motion": "Dy 68%, Pt 27%"}, {"frequency_cm-1": 95, "symmetry": "E1u", "allowed_in": "infrared", "gruneisen_parameter": 3.3, "slope_cm-1_per_GPa": 2.7, "kinetic_energy_and_motion": "Dy 64%, Pt 32%"}, {"frequency_cm-1": 96, "symmetry": "B2u", "allowed_in": "neither Raman nor infrared", "gruneisen_parameter": 1.8, "slope_cm-1_per_GPa": 1.5, "kinetic_energy_and_motion": "Dy 51%, As 42%"}, {"frequency_cm-1": 102, "symmetry": "B1g", "allowed_in": "neither Raman nor infrared", "gruneisen_parameter": 2.1, "slope_cm-1_per_GPa": 1.9, "kinetic_energy_and_motion": "As 43%, Dy 40%, Pt 17%"}, {"frequency_cm-1": 128, "symmetry": "A2u", "allowed_in": "infrared", "gruneisen_parameter": 1.9, "slope_cm-1_per_GPa": 2.1, "kinetic_energy_and_motion": "Dy 59%, As 40%"}, {"frequency_cm-1": 137, "symmetry": "A1g", "allowed_in": "Raman", "gruneisen_parameter": 1.5, "slope_cm-1_per_GPa": 1.7, "kinetic_energy_and_motion": "As 97%"}, {"frequency_cm-1": 137, "symmetry": "A2u", "allowed_in": "infrared", "gruneisen_parameter": 1.9, "slope_cm-1_per_GPa": 2.2, "kinetic_energy_and_motion": "Dy 66%, As 34%"}, {"frequency_cm-1": 139, "symmetry": "B2u", "allowed_in": "neither Raman nor infrared", "gruneisen_parameter": 1.8, "slope_cm-1_per_GPa": 2.1, "kinetic_energy_and_motion": "As 58%, Dy 38%"}, {"frequency_cm-1": 150, "symmetry": "B1g", "allowed_in": "neither Raman nor infrared", "gruneisen_parameter": 1.3, "slope_cm-1_per_GPa": 1.7, "kinetic_energy_and_motion": "As 53%, Dy 46%"}, {"frequency_cm-1": 208, "symmetry": "E2u", "allowed_in": "neither Raman nor infrared", "gruneisen_parameter": 1.74, "slope_cm-1_per_GPa": 3.1, "kinetic_energy_and_motion": "As 79%, Pt 19%; stretches Pt–As"}, {"frequency_cm-1": 214, "symmetry": "E1u", "allowed_in": "infrared", "gruneisen_parameter": 1.77, "slope_cm-1_per_GPa": 3.2, "kinetic_energy_and_motion": "As 78%, Pt 20%; stretches Pt–As"}, {"frequency_cm-1": 215, "symmetry": "E1g", "allowed_in": "Raman", "gruneisen_parameter": 1.62, "slope_cm-1_per_GPa": 3.0, "kinetic_energy_and_motion": "As 81%, Pt 19%; stretches Pt–As"}, {"frequency_cm-1": 218, "symmetry": "E2g", "allowed_in": "Raman", "gruneisen_parameter": 1.69, "slope_cm-1_per_GPa": 3.2, "kinetic_energy_and_motion": "As 80%, Pt 20%; stretches Pt–As"}], "bulk_modulus_GPa": 117, "percent_change_of_axes_for_1_percent_of_volume": {"a": 0.2, "c": 0.6}}, "ground_state": {"method": "r²SCAN", "program": "our DFT code", "energy_above_hull_meV_per_atom": 0, "magnetic_order_without_4f_moments": "none"}, "notes_on_the_results": {"notes": ["If it's really a metal, free electrons largely hide the infrared lines.", "A separate calculation of its harmonic spectrum, by frozen waves, found no imaginary mode at its own wavevectors.", "The remaining notes are on the crystal's structure and ground state.", "Learned potentials relaxed some other structures of this formula and put them higher, and DFT didn't calculate them, so one may still be lower."]}, "run_times": {"this_property": ["Our DFT code, r²SCAN relaxation in a fixed cell, 5 runs (12 atoms, 576 k-points): from 8 s (1 step) to 43 s (4 steps) on 16 vCPUs, summing to 2.1 min.", "Our DFT code, r²SCAN DFPT Γ-point phonons with their ground state, 3 runs (12 atoms, 576 k-points): 18 to 21 min each on 16 vCPUs (Intel Xeon), summing to 60 min.", "Together these used 16 vCPU-hours."]}}